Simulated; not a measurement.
{"formula": "AgVS2", "space_group": "C2/m", "property": "band gap", "method": {"name": "HSE06, without phonons or spin–orbit coupling", "program": "dft", "known_error": "In our tests on 44 magnetic insulators of 3d metals, HSE06 missed the measured gap, mostly an edge of absorption, by 0.7 eV on average, and was usually too wide."}, "notes": ["Whether the gap is direct is judged in the zone of the magnetic cell, which is twice as large as the crystal's primitive cell and folds its bands.", "HSE06 can open a false gap in a magnetic chalcogenide, pnictide or intermetallic compound of V, Cr, Fe, Co or Ni that is really a metal, or make a real gap far too wide: in one of our tests three times the measured one.", "The remaining notes are on the crystal's structure and ground state.", "r²SCAN can choose the wrong magnetic order, or give one to a crystal that really has none."], "caution": "Some of these results are doubtful; see the notes after them.", "values": {"band_gap_eV": 1.46, "gap_type": "indirect", "least_direct_gap_eV": 1.56}, "structure": {"cell": {"a": 14.148, "b": 3.561, "c": 5.934, "beta": 100.73}, "sites": [["Ag", "4i", 0.0267, 0, 0.2567], ["V", "4i", 0.2493, 0, 0.2195], ["S", "4i", 0.1468, 0, 0.8624], ["S", "4i", 0.3412, 0, 0.6201]], "relaxed_in": "r²SCAN", "starting_structure": "a calculated one from the Alexandria database"}, "ground_state": {"method": "r²SCAN", "program": "dft", "energy_above_hull_meV_per_atom": 13, "band_gap_eV": 0.47, "magnetic_order": "antiferromagnetic"}, "notes_on_the_results": {"notes": ["HSE06's state is the lower of two that were found with the d or f orbitals filled differently, by 12 meV per atom.", "The remaining notes are on the crystal's structure and ground state.", "The crystal's relaxation began in space group P-1 with 8 atoms in the primitive cell, and ended within 0.03 Å of the higher symmetry of space group C2/m.", "Another structure of this formula, one built by analogy in space group P6_3/mmc, lies 6 meV per atom below the crystal.", "Against the structure on which the magnetic orders were first compared, the lowest one's relaxation strains the crystal by up to 4.4% and shifts atoms by up to 0.11 Å."]}, "run_times": {"this_property": ["HSE06 single point with band energies, 2 runs (16 atoms, 30 k-points, bands at 10 k-points, spin-polarised): 73 to 83 s each on 16 vCPUs (Intel Xeon).", "PBEsol+U single point, 2 runs (16 atoms, 12 k-points, spin-polarised): 14 to 18 s each on 4 vCPUs (Intel Xeon).", "PBEsol+U search for the lowest filling of the orbitals (16 atoms, 12 k-points, spin-polarised, light settings): 5.4 min on 4 vCPUs (Intel Xeon).", "Together these used 65 vCPU-minutes."]}}